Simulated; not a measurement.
{"formula": "MnCrO3", "space_group": "P-1", "property": "phonon spectrum", "method": {"name": "harmonic phonons by finite displacements in r²SCAN+U", "program": "The DFT code for the forces and phonopy 4.13 for the interpolation, with our own scripts for the force constants and sums", "known_error": "In our tests of r²SCAN on magnetic insulators, mostly with a U, the highest optical frequency at Γ, without any longitudinal shift, was typically 1% from the measured one and at worst 35% (17 crystals), and the entropy, which lacks the spins' part, up to 22% too low (4)."}, "notes": ["The force constants are from frozen waves at 8 distinct wavevectors, on a superlattice that is at least 9 Å across.", "The LO–TO splitting is from Born charges and ε∞ found by perturbation theory with PBEsol+U, on the crystal as relaxed in PBEsol+U, with a U of 2.8 eV on Cr and 3.9 eV on Mn, so the longitudinal modes and the highest frequency are less sure than the rest.", "The optical frequencies at Γ are without the shift of the longitudinal modes.", "On a superlattice under 10 Å across the displacements may be off by 5% or more, since it has few of the long waves on which they rest.", "The sums over the modes are given whether or not the crystal survives to each temperature, and leave out anharmonicity, thermal expansion and the spins' part.", "An instability between the calculated wavevectors could be missed, as could a weak one to a uniform strain.", "The Debye temperature is that of a Debye spectrum with the same mean frequency, and can lie far from the usual one, which rests on the sound waves.", "The dispersion's lines are in the reciprocal axes of the conventional cell, and run from Γ up to the wave that doubles the primitive cell. A point with * is interpolated, which is least sure for the lowest branches, and can make a real mode imaginary. At ζ = 0 the longitudinal modes have their shift for that direction. On a superlattice under 10 Å across, a low mode with * can be off by half or more, as one was in our test of HfVGe.", "Wavevectors q are in the reciprocal axes of the conventional cell.", "The remaining notes are on the crystal's structure and ground state.", "In our tests on oxides, the gap in r²SCAN with a U missed measured ones by 0.5 eV on average, and was about as often too wide as too narrow.", "r²SCAN+U can choose the wrong magnetic order, or give one to a crystal that really has none.", "With a U, an order of the d orbitals can distort a crystal far more than it really does."], "caution": "Some of these results are doubtful; see the notes after them.", "values": {"has_imaginary_modes": false, "highest_frequency_cm-1": 704, "optical_frequencies_at_gamma_cm-1": [185, 215, 253, 267, 285, 292, 299, 318, 341, 350, 386, 395, 416, 428, 438, 456, 461, 488, 511, 513, 531, 550, 578, 590, 607, 610, 663], "highest_longitudinal_frequency_at_gamma_cm-1": 694, "frequencies_at_zone_boundary_cm-1": {"q = (0, 1/2, 0)": [125, 152, 183, 196, 214, 225, 228, 256, 260, 263, 317, 334, 369, 386, 397, 403, 415, 430, 467, 482, 497, 514, 529, 552, 570, 571, 611, 622, 656, 659], "q = (0, 0, 1/2)": [136, 154, 156, 178, 196, 239, 266, 267, 286, 294, 325, 332, 354, 367, 384, 399, 423, 432, 471, 479, 485, 503, 509, 558, 577, 584, 592, 622, 663, 696], "q = (1/2, 1/2, 0)": [139, 143, 169, 169, 209, 239, 240, 272, 272, 304, 315, 335, 347, 356, 380, 407, 410, 426, 464, 481, 493, 498, 513, 553, 563, 581, 608, 631, 656, 704], "q = (1/2, 0, 0)": [139, 144, 173, 182, 192, 208, 258, 271, 297, 301, 318, 332, 355, 360, 383, 412, 434, 435, 458, 472, 488, 498, 534, 543, 560, 564, 603, 634, 671, 678], "q = (1/2, 1/2, 1/2)": [144, 164, 178, 180, 188, 222, 235, 253, 271, 276, 318, 328, 352, 380, 396, 400, 419, 428, 468, 479, 500, 509, 532, 550, 566, 573, 607, 628, 657, 665], "q = (0, 1/2, 1/2)": [145, 151, 170, 175, 208, 226, 247, 269, 279, 298, 316, 339, 348, 350, 377, 414, 428, 429, 462, 488, 493, 494, 508, 530, 567, 607, 615, 631, 662, 668], "q = (1/2, 0, 1/2)": [146, 172, 172, 181, 205, 214, 238, 249, 253, 289, 296, 310, 372, 381, 402, 416, 424, 428, 475, 478, 493, 513, 537, 549, 561, 577, 606, 610, 645, 685]}, "dispersion_cm-1": {"(ζ, 0, 0)": {"ζ = 0": [0, 0, 0, 185, 224, 253, 267, 285, 292, 302, 328, 341, 350, 386, 397, 418, 432, 438, 456, 474, 488, 513, 531, 550, 563, 578, 602, 610, 653, 663], "ζ = 1/4*": [80, 89, 142, 178, 214, 233, 248, 279, 296, 304, 320, 349, 358, 363, 391, 414, 430, 441, 458, 471, 486, 506, 531, 550, 562, 569, 599, 629, 657, 674], "ζ = 1/2": [139, 144, 173, 182, 192, 208, 258, 271, 297, 301, 318, 332, 355, 360, 383, 412, 434, 435, 458, 472, 488, 498, 534, 543, 560, 564, 603, 634, 671, 678]}, "(0, ζ, 0)": {"ζ = 0": [0, 0, 0, 185, 237, 253, 267, 285, 292, 300, 329, 341, 350, 386, 401, 416, 432, 438, 456, 488, 508, 513, 513, 547, 560, 578, 607, 610, 663, 666], "ζ = 1/4*": [81, 96, 140, 190, 218, 240, 241, 259, 277, 302, 328, 335, 358, 388, 393, 412, 424, 433, 462, 481, 504, 515, 521, 552, 564, 580, 598, 620, 662, 665], "ζ = 1/2": [125, 152, 183, 196, 214, 225, 228, 256, 260, 263, 317, 334, 369, 386, 397, 403, 415, 430, 467, 482, 497, 514, 529, 552, 570, 571, 611, 622, 656, 659]}, "(0, 0, ζ)": {"ζ = 0": [0, 0, 0, 185, 223, 253, 267, 285, 292, 299, 329, 341, 350, 386, 396, 418, 432, 438, 456, 488, 488, 511, 513, 537, 576, 578, 605, 610, 663, 666], "ζ = 1/4*": [77, 88, 142, 190, 198, 242, 259, 273, 295, 301, 324, 351, 362, 371, 374, 414, 425, 439, 462, 480, 489, 507, 512, 547, 576, 582, 598, 618, 660, 685], "ζ = 1/2": [136, 154, 156, 178, 196, 239, 266, 267, 286, 294, 325, 332, 354, 367, 384, 399, 423, 432, 471, 479, 485, 503, 509, 558, 577, 584, 592, 622, 663, 696]}}, "density_of_states": {"bin_width_cm-1": 40, "percent_of_modes": [0, 0, 1, 4, 8, 7, 8, 7, 7, 8, 10, 6, 10, 6, 7, 6, 5, 2]}, "mean_frequency_cm-1": 396, "mean_frequency_by_element_cm-1": {"Mn": 273, "Cr": 310, "O": 465}, "debye_temperature_of_the_mean_frequency_K": 759, "widest_gap_cm-1": 10, "branch_groups": [{"branches": 18, "range_cm-1": [0, 444], "kinetic_energy_percent": {"O": 41, "Mn": 30, "Cr": 28}}, {"branches": 12, "range_cm-1": [454, 704], "kinetic_energy_percent": {"O": 88}}], "zero_point_energy_meV_per_atom": 73.6, "vibrational_free_energy_meV_per_atom": {"50 K": 74, "100 K": 73, "200 K": 67, "298 K": 55, "600 K": -17, "1000 K": -168}, "vibrational_entropy_J_per_K_mol_atoms": {"50 K": 0.4, "100 K": 2.3, "200 K": 8.7, "298 K": 15.1, "600 K": 29.8, "1000 K": 41.9}, "isochoric_heat_capacity_J_per_K_mol_atoms": {"50 K": 1.1, "100 K": 5.3, "200 K": 13.6, "298 K": 18.3, "600 K": 22.9, "1000 K": 24.2}, "isochoric_specific_heat_at_298_K_J_per_g_K": 0.59, "mean_on_site_force_constant_N_per_m": {"Mn": 295, "Cr": 342, "O": 222}, "rms_displacement_along_one_axis_at_298_K_Å": {"Mn": 0.06, "Cr": 0.055, "O": 0.068}, "rms_displacement_along_one_axis_at_0_K_Å": {"Mn": 0.037, "Cr": 0.036, "O": 0.051}, "rms_displacement_by_axis_at_298_K_Å": {"Mn": {"a": 0.058, "b": 0.058, "c": 0.055}, "Cr": {"a": 0.054, "b": 0.055, "c": 0.055}, "O": {"a": 0.067, "b": 0.065, "c": 0.067}}}, "structure": {"cell": {"a": 4.888, "b": 5.025, "c": 5.281, "alpha": 63.41, "beta": 89.2, "gamma": 62.83}, "sites": [["Mn", "2i", 0.1437, 0.2141, 0.4435], ["Cr", "2i", 0.3473, 0.8063, 0.037], ["O", "2i", 0.0512, 0.0017, 0.2532], ["O", "2i", 0.2695, 0.282, 0.7515], ["O", "2i", 0.4193, 0.3362, 0.2302]], "relaxed_in": "r²SCAN+U (U = 1.7 eV on Mn and 1 eV on Cr)", "starting_structure": "a calculated one from the Open Quantum Materials Database"}, "ground_state": {"method": "r²SCAN+U", "program": "dft", "energy_above_hull_meV_per_atom": 41, "magnetic_order": "antiferromagnetic", "kind_of_order_is_decided_in_this_method": false}, "notes_on_the_results": {"notes": ["The zone's boundary is listed only where a wave doubles the cell. The softest mode there has 45% of its kinetic energy on Mn, 29% on Cr and 26% on O, and moves the atoms mostly along c. Mn moves furthest.", "The forces are those of its calculated antiferromagnetic order at 0 K.", "Its d or f orbitals are ordered, and how its modes split depends on which of their states the search found.", "The remaining notes are on the crystal's structure and ground state.", "The crystal's relaxation began in space group R-3 with 10 atoms in the primitive cell, and didn't keep that symmetry.", "The magnetic order is undecided, since the states that were compared may fill their orbitals differently.", "Against the structure on which the magnetic orders were first compared, the lowest one's relaxation strains the crystal by up to 6.0% and shifts atoms by up to 0.13 Å."]}, "run_times": {"this_property": ["r²SCAN+U single point, 145 runs (spin-polarised): from 23 s (20 atoms, 144 k-points) to 2.8 min (40 atoms, 72 k-points) on 16 vCPUs, summing to 2.3 h.", "PBEsol+U single point, 4 runs (20 atoms, spin-polarised): from 10 s (24 k-points, light settings) to 26 s (60 k-points) on 4 vCPUs (AMD EPYC), summing to 67 s.", "PBEsol+U single point, 2 runs (spin-polarised): 22 s (10 atoms, 392 k-points) and 25 s (20 atoms, 192 k-points) on 16 vCPUs (AMD EPYC).", "PBEsol+U search for the lowest filling of the orbitals, 2 runs (20 atoms, 18 k-points, spin-polarised, light settings): 14 to 15 s each on 4 vCPUs (AMD EPYC).", "PBEsol+U relaxation (20 atoms, 60 k-points, spin-polarised, 7 steps): 21 s on 16 vCPUs (AMD EPYC).", "PBEsol+U single point with band energies, 3 runs (10 atoms, 392 k-points, spin-polarised): from 20 s (bands at 323 k-points) to 23 s (bands at 45 k-points) on 16 vCPUs (AMD EPYC), summing to 66 s.", "PBEsol+U DFPT permittivity and Born charges with their ground state (10 atoms, 252 k-points, further k-points of its own for the field's response, spin-polarised): 48 s on 16 vCPUs (Intel Xeon).", "phonopy, phonon spectrum and thermal properties from given force constants (10 atoms): 5 s on 4 vCPUs (AMD EPYC).", "phonopy, phonon density of states from given force constants (10 atoms): 3 s on 4 vCPUs (AMD EPYC).", "phonopy, phonon dispersion from given force constants (10 atoms): 1 s on 4 vCPUs (AMD EPYC).", "Together these used 38 vCPU-hours."]}}